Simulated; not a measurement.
{"property": "binding energies and charge levels of a defect pair", "host": "wurtzite ZnO", "formula": "ZnO", "space_group": "P6_3mc", "defect": "Cu on a site of Zn next to an interstitial H", "symbol": "Cu_Zn–H_i", "method": "The defects' values and the gaps are calculated by DFT, and not measured. The main ones are the hybrid HSE06's, with PBE0's and r²SCAN's beside them where those were obtained. The program is the DFT code, a plane-wave PAW code, at 420 eV, with one mean-value k-point in each supercell. In every functional the cell is held at r²SCAN's lattice, and the host's sites and the distances between them are r²SCAN's. At each charge r²SCAN relaxed many starts in the small cell (sites, bonds made or broken, spins and random moves), and the best of those in the main cell. HSE06 then relaxed the best few at the charges that might be stable, with further starts where a carrier might settle on one atom. PBE0, whose gap is wider, relaxed HSE06's lowest states again. Charged cells have Kumagai and Oba's correction (Phys. Rev. B 89, 195205), by our own code, with the static permittivity. Band edges are the perfect crystal's in the same functional, a hybrid's from a coarse mesh plus r²SCAN's change to a fine one, and they aren't shifted to the measured gap. As a check of the size, r²SCAN's lowest structures were relaxed again in the large cell. There is no spin–orbit coupling, dispersion term or vibrational energy. Each run's spin is collinear and fixed. Open shells with no net spin were tried only on dangling bonds in a covalent crystal, or where some moments had turned over by themselves. Holes on separate anions were mostly tried only with parallel spins, so their net spin is undecided.", "known_error": "Against 60 measured levels of pairs, most of them in Si and none a deep one in an oxide, this method's HSE06 missed by 0.09 eV on average and by at most 0.42, so close levels or spins may be in the wrong order, and 14 of the 60 came out metastable or at or beyond a band's edge. Against 18 measured binding energies HSE06 missed by 0.21 eV on average and by at most 0.74, nearly always binding too strongly. Other functionals' values weren't checked against measurements. Levels in wide-gap oxides and nitrides are probably less sure, since they move with the share of exact exchange. The large cell moved about 95% of r²SCAN's levels and bindings by 0.09 eV or less, though it tends to move a layered host's further. Searching 61 defects again, with three times the random moves, found a lower state in HSE06 for 5 of them, by 0.2 to 0.5 eV, and at 7 of 183 stable charges.", "definitions": "The two parts are nearest neighbours of their kinds of site, and an interstitial lies beside its partner or on an atom beside it. A binding energy is the separate parts' energy less the pair's, so it's positive where they attract. At a fixed charge the parts share it in the cheapest way that their counted states allow, which may leave a hole (h⁺) or an electron (e⁻) to the crystal. At a given Fermi level each has its own stable charge, and electrons come and go at that level. A neutral defect is the lowest of its neutral state and its charged ones with their carriers given to the crystal, at the band's edge or self-trapped. Each charge has the lowest sites, shape and spin that were found for it, so a level may join states on unlike sites. Levels are thermodynamic. Stable charges, structures and unlabelled values are HSE06's. A level at or just beyond an edge is of a localised state, and may lie inside the real gap, above all where HSE06's is too narrow. Another functional's values are for the same charges, from its own valence band, and may lie outside its own gap. They're left out where no such state was obtained in it, or its lowest isn't counted. A state isn't counted if a carrier has over 30% of its weight spread on the far half of the atoms, so shallow, hydrogen-like levels are missing, and such a donor or acceptor shows as charged across the gap. Nor is one in which the host breaks down at an extreme charge, by joining its anions with more holes than the parts bring or by further atoms leaving their sites, though most that have a milder charge's shape do count, as do most pairs with v_O at +2. Such states weren't searched in full. A state's energy is its cell's less the perfect cell's, with its electrons exchanged at the valence band's top and no reservoir for its atoms. Its nearest atoms are in Å from its middle. An atom's moment is the spin in its share of the cell, which can be a neighbour's dangling bond's. A small v is a vacancy.", "notes_with_values_in_HSE06_unless_they_name_another_method": [], "band_gap_eV": {"HSE06": 2.53, "PBE0": 3.21, "r2SCAN": 1.24}, "binding_energies": {"at_fixed_charge": [{"reaction": "Cu_Zn(0) + H_i(+1) → Cu_Zn–H_i(+1)", "binding_eV": {"HSE06": 0.46, "PBE0": 0.46, "r2SCAN": 0.62, "r2SCAN_in_the_large_cell": 0.63}}, {"reaction": "Cu_Zn(0) + H_i(+1) + e⁻ → Cu_Zn–H_i(0)", "binding_eV": {"HSE06": 1.29}}], "by_fermi_level_in_HSE06": [{"fermi_level": "the valence band's top", "reaction": "Cu_Zn(+1) + H_i(+1) + e⁻ → Cu_Zn–H_i(+1)", "binding_eV": {"HSE06": 0.26}}, {"fermi_level": "mid-gap", "reaction": "Cu_Zn(0) + H_i(+1) → Cu_Zn–H_i(+1)", "binding_eV": {"HSE06": 0.46}}, {"fermi_level": "the conduction band's bottom", "reaction": "Cu_Zn(0) + H_i(+1) + e⁻ → Cu_Zn–H_i(0)", "binding_eV": {"HSE06": 1.29}}], "between_neutral_defects_in_HSE06": {"binding_eV": {"HSE06": 1.29}, "with_their_carriers_in_the_crystal": ["H_i(+1)"]}}, "stable_charges_in_HSE06": [1, 0], "charge_transition_levels": [{"transition": "(+1/0)", "above_valence_band_eV": {"HSE06": 1.7, "PBE0": 2.07, "r2SCAN": 0.75, "r2SCAN_in_the_large_cell": 0.74}, "below_conduction_band_in_HSE06_eV": 0.83}], "parts_alone": {"Cu_Zn": {"stable_charges_in_HSE06": [1, 0], "charge_transition_levels": [{"transition": "(+1/0)", "above_valence_band_eV": {"HSE06": 0.2, "PBE0": 0.55, "r2SCAN": 0.05, "r2SCAN_in_the_large_cell": 0.06}, "below_conduction_band_in_HSE06_eV": 2.33}], "levels_at_or_just_beyond_an_edge_in_HSE06": [{"transition": "(0/-1)", "above_valence_band_eV": {"HSE06": 2.79, "PBE0": 3.16, "r2SCAN": 1.64, "r2SCAN_in_the_large_cell": 1.6}, "below_conduction_band_in_HSE06_eV": -0.26, "below_conduction_band_in_PBE0_eV": 0.05}]}, "H_i": {"stable_charges_in_HSE06": [1], "charge_transition_levels": []}}, "states": [{"method": "HSE06", "charge": 2, "stable_for_fermi_levels_eV": null, "net_spin_μB": 0, "structure": "One Cu lies 0.75 Å from a 4-fold site of Zn, with 3 O at 1.78 to 1.86 Å and 1 H at 2.04 Å. One H lies between the sites, with 1 O at 0.96 Å. Those two atoms are 2.04 Å apart.", "energy_eV": {"HSE06": -3319.857}, "of_which_Kumagai_Oba_correction_eV": 0.771}, {"method": "HSE06", "charge": 1, "stable_for_fermi_levels_eV": [0.0, 1.7], "net_spin_μB": 1, "structure": "One Cu lies 0.71 Å from a 4-fold site of Zn, with 3 O at 1.84 to 1.90 Å and 1 H at 1.99 Å. One H lies between the sites, with 1 O at 0.96 Å. Those two atoms are 1.99 Å apart. Its largest moments, in μB, are 0.71 on Cu and 0.12 on O.", "energy_eV": {"HSE06": -3320.858}, "of_which_Kumagai_Oba_correction_eV": 0.22, "nearest_atoms": ["Cu 0.85 0.50 0.16", "H -0.85 -0.50 -0.16", "O -1.60 -0.92 -0.58", "O 0.24 2.11 -0.49", "O 1.94 -0.84 -0.48", "O 0.29 0.17 1.95", "Zn -1.42 -2.83 0.12", "Zn -3.16 0.19 0.13", "Zn -1.40 -0.81 -2.62"], "next_state_found": {"method": "HSE06", "higher_by_eV": {"HSE06": 0.19}, "net_spin_μB": 1, "structure": "One Cu lies 0.44 Å from a 4-fold site of Zn, with 3 O at 1.86 to 1.88 Å. One H lies between the sites, with 1 O at 0.97 Å. Those two atoms are 3.85 Å apart. Its largest moments, in μB, are 0.74 on Cu and 0.10 on O."}}, {"method": "HSE06", "charge": 0, "stable_for_fermi_levels_eV": [1.7, 2.53], "net_spin_μB": 0, "structure": "One Cu lies 0.81 Å from a 4-fold site of Zn, with 3 O at 1.86 to 2.31 Å, 1 H at 1.96 Å and 2 Zn at 2.67 to 2.68 Å. One H lies between the sites, with 1 O at 0.97 Å. Those two atoms are 1.96 Å apart.", "energy_eV": {"HSE06": -3319.161}, "of_which_Kumagai_Oba_correction_eV": 0, "nearest_atoms": ["Cu 0.85 0.49 0.02", "H -0.85 -0.49 -0.02", "O -1.62 -0.94 -0.42", "O 0.15 2.16 -0.41", "O 1.94 -0.95 -0.41", "O 0.16 0.10 2.19", "Zn -1.47 -2.84 0.28", "Zn -3.19 0.15 0.28", "Zn -1.45 -0.83 -2.45", "Zn 3.48 0.11 0.25", "Zn 1.83 2.97 0.26"], "next_state_found": {"method": "HSE06", "higher_by_eV": {"HSE06": 0.06}, "net_spin_μB": 0, "structure": "One H lies between the sites, with 1 O at 0.97 Å. One Cu lies 0.82 Å from a 4-fold site of Zn, with 3 O at 1.86 to 2.37 Å, 1 H at 1.94 Å and 2 Zn at 2.69 Å. Those two atoms are 1.94 Å apart."}}], "search": {"charges_tried": [-2, -1, 0, 1, 2, 3], "r2SCAN_relaxations_in_the_small_cell": 345, "r2SCAN_relaxations_in_the_main_cell": 36, "HSE06_relaxations": 17}, "host_crystal": {"lattice": "relaxed in r²SCAN", "primitive_cell_Å": ["3.2351 0.0000 0.0000", "-1.6176 2.8017 0.0000", "0.0000 0.0000 5.2112"], "atoms_Å": ["Zn 0.0000 1.8678 5.2096", "Zn 1.6176 0.9339 2.6040", "O 0.0000 1.8678 1.9767", "O 1.6176 0.9339 4.5823"], "static_permittivity_in_r2SCAN_xx_yy_zz": [8.8, 8.8, 9.7], "supercells": {"small": {"atoms": 72, "nearest_image_Å": 10}, "main": {"atoms": 140, "nearest_image_Å": 12.4, "matrix": [[2, 4, -1], [1, -3, -1], [-4, -3, -1]], "k_point": [0.23, -0.23, 0.25]}, "large": {"atoms": 280, "nearest_image_Å": 16}}}, "run_times": ["search of many r²SCAN relaxations, four at a time, in the small cell, 9 runs (72 to 73 atoms): 701 to 1,884 s each on 16 vCPUs (AMD EPYC, Intel Xeon).", "r²SCAN relaxation, in the main cell, 37 runs: 40 to 299 s each on 8 vCPUs (AMD EPYC, Intel Xeon).", "HSE06 band edges, in the primitive cell (4 atoms): 8 s on 32 vCPUs (AMD EPYC).", "r²SCAN band edges, in the primitive cell, 2 runs (4 atoms): 5 to 10 s each on 32 vCPUs (AMD EPYC).", "HSE06 relaxation, in the main cell, 18 runs: 5 to 25 s each on one H100.", "r²SCAN relaxation, in the large cell: 57 s on 32 vCPUs (AMD EPYC).", "r²SCAN relaxation, in the large cell, 2 runs: 7 to 9 s each on one H100.", "PBE0 relaxation, in the main cell, 3 runs: 5 to 10 s each on one H100.", "PBE0 band edges, in the primitive cell (4 atoms): 7 s on 32 vCPUs (AMD EPYC)."]}